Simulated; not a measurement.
{"formula": "LaAlO3", "space_group": "Pm-3m", "property": "barrier to an ion's migration", "of": {"ion": "O", "charge": -2, "mechanism": "vacancy", "path": "the easiest"}, "method": {"name": "r²SCAN in a supercell, on paths from nudged elastic bands in the learned potential PET-MAD", "program": "The DFT code, with UPET 0.3.1 and ASE 3.30 for the paths", "known_error": "For doubly charged ions in crystals without moments we have compared only four barriers with measurements, which plain r²SCAN missed by 0.1 to 0.3 eV, three of them too low."}, "notes": ["The barrier is the least energy, above the lowest form of one isolated vacancy, at which the hops that were found join into an endless path. The energy to make the vacancy, its binding to other defects, and zero-point motion are left out.", "The supercell has 80 atoms and repeats every 10.7 Å, with the crystal's lattice held. The vacancy is made by removing O²⁻, against a uniform background charge, so no polaron goes with it.", "The potential's own values come from structures that the learned potential PET-MAD relaxed and DFT didn't. The potential was trained on r²SCAN, and has no notion of charge.", "Fixed settings of the search for hops, unless a run says otherwise: BFGS relaxes the defect's forms to 0.015 eV/Å or for 150 steps, whichever comes first. A band starts with 5 to 9 images between its ends, and has springs of 1 eV/Å² and the improved tangent. FIRE moves it to 0.3 eV/Å or for 25 steps, and then, with its top image climbing and looser limits for the others, to 0.04 eV/Å or for 80 steps. A band that passes a resting place is split there. A top image that hasn't settled is then moved on its own, by BFGS. A hop is given up if its ends relax to other places, if over 0.12 eV/Å is left on its top image, or if an atom jumps over 2.2 Å between images. In a larger cell BFGS relaxes each form and saddle to 0.01 eV/Å or for 110 steps, with a saddle kept from moving along its band. Any band still running 120 minutes into the search is stopped, and so is any relaxation at 180 minutes.", "Fixed settings of DFT's correction of a hop: it takes up to 10 quasi-Newton steps, which start from the potential's force constants and move no atom over 0.2 Å. They end once the next is predicted to change the energy by under 0.02 eV, or 0.06 after the last that is allowed, and that change is added. A saddle whose first forces reach 0.15 eV/Å (rms) is also tested by a step off it, if any step is left.", "The remaining notes are on the crystal's structure and ground state.", "A measured crystal that otherwise matches it is reported with a distortion to a lower symmetry, which the calculated one lacks.", "The gap in r²SCAN is typically 20 to 30% too narrow, by our tests."], "caution": "Some of these results are doubtful; see the notes after them.", "values": {"barrier_eV": 0.66, "path_crosses_the_crystal": "in all three directions", "hops_calculated_in_DFT": [{"between": "two O sites", "length_Å": 2.68, "direction": "along ⟨110⟩", "saddle_above_the_lowest_form_eV": 0.66}], "neighbours_of_the_moving_ion": {"at_the_limiting_saddle": "1 Al at 1.74 Å and 2 La at 2.30 Å", "nearest_other_atom_there": "O at 2.56 Å", "nearest_Al_there_had_they_not_moved": "1.57 Å", "nearest_Al_when_it_is_on_its_lattice_site": "2 at 1.89 Å"}, "by_the_learned_potential_alone": {"barrier_without_size_correction_eV": 0.8, "energies_along_the_limiting_hop_without_size_correction_eV": [0.0, 0.23, 0.62, 0.8, 0.68, 0.27, 0.0], "limiting_hop_bows_by_Å": 0.2}}, "structure": {"cell": {"a": 3.787}, "sites": [["La", "1a", 0, 0, 0], ["Al", "1b", 0.5, 0.5, 0.5], ["O", "3c", 0, 0.5, 0.5]], "relaxed_in": "r²SCAN", "starting_structure": "a calculated one from the Materials Project"}, "ground_state": {"method": "r²SCAN", "program": "dft", "energy_above_hull_meV_per_atom": 0, "magnetic_order": "none"}, "notes_on_the_results": {"notes": ["In PET-MAD the perfect supercell is slightly unstable: relaxed from small random shifts, its atoms end up to 0.13 Å from their sites, and its energy falls by 0.9 meV per atom, or 0.07 eV in all. The hops are those of the distorted supercell, with one of each kind standing for the rest.", "The barrier isn't corrected for the strain between the defect and its periodic copies, which is often worth 0.1 eV. The potential's correction, from a cell of 320 atoms (15.2 Å), wasn't applied, since its energies, on structures that it relaxed and DFT didn't, shift there against each other by up to 0.11 eV, which for an anion's vacancy may come from a change of its charge in the potential, and not from strain. By a sum over point charges, the charge's interaction with its copies makes the barrier too high by about 0.5 eV divided by the static permittivity, which wasn't calculated.", "On the potential's vacancy and saddle, r²SCAN found forces of 0.19 eV/Å (rms). Relaxing them in r²SCAN moved atoms by up to 0.07 Å. That took 2 steps for the vacancy and 1 step for the saddle.", "In the supercell the potential has 0.80 eV for the saddle that limits its own easiest path, and on the same structures, with no atom moved, a second potential, PET-OMat, has 0.93 eV.", "The search follows a limited number of forms and hops, and can miss a lower path. Of 3 candidate hops, 1 was followed to a saddle."]}, "run_times": {"this_property": ["The learned potential PET-MAD, relaxations and nudged elastic bands for a vacancy's hops (79 atoms, at least 1 path, minima and saddles relaxed again with 319 atoms): 1.9 min on 16 vCPUs (Intel Xeon).", "The learned potential PET-MAD, finite-difference Hessian to precondition DFT's steps, 2 runs (79 atoms): 2.3 to 2.4 min each on 4 vCPUs (AMD EPYC).", "r²SCAN single point, 5 runs (79 atoms, 1 k-point, charged cell): 17 to 22 s each on 4 vCPUs (AMD EPYC), summing to 1.7 min.", "Together these used 55 vCPU-minutes."]}}